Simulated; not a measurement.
{"material": "amorphous SiO₂/largely crystalline HfO₂ with an oxide layer of 75% Lu and 25% Ba", "family": "dipole layers between amorphous silica and largely crystalline hafnia", "design": {"dopant": "Lu", "codopant": "Ba", "share": 25}, "added_cations_1e14_per_cm2": {"Ba": 1.81, "Lu": 5.44}, "method": "Learned potentials made this structure. NEP89 quenched the two films, and PET-MAD relaxed them, and then, with every mass set to 25 u, melted the middle of the stack at 5000 K, held it at 3200 K for 4.5 ps, cooled it to 1400 K in 9 ps and then to 100 K, and relaxed it. r²SCAN at 500 eV (PAW, Γ point, dipole correction) then relaxed it for up to 12 steps, towards 0.12 eV/Å. Atoms tagged 0 stayed where the potentials put them, and those tagged 2 moved as one body. The undoped stacks' and crystalline oxides' values were calculated beforehand in the DFT code, with the same PAW files. A threshold shift is the vacuum step of a blank, which is the same stack with a layer of HfO₂, less this stack's.", "check_against_measurements": "This method missed its check: for six elements, differences between mean shifts were 0.32 V off, where 0.25 was allowed and predicting no change gives 0.44. That supports a large change's direction, and not its size. The other quantities are unchecked. No measured shift was compared for Ba. No measured shift was compared for Lu.", "limits": "There is no silicon channel, gate metal or fixed charge, and the layer was put at the interface by hand. The potentials have no explicit long-range electrostatics. PET-MAD's energies favour large dipoles more than r²SCAN's do, so it probably exaggerates differences between layers. The slab's free faces can set its gap. The melt's height is fixed by an assumed volume for each oxide, which the added thickness mostly repeats.", "note": "This is one small glass. Its step scatters from glass to glass by 0.6 to 1.2 V, depending on the layer, so only the mean of many is a prediction. A state's shares are as the DFT code divides it among the atoms, and another division would give other shares.", "zero_of_the_shifts": "The blank only adds HfO₂ to HfO₂, which should shift nothing, yet its vacuum step lies 0.26 ± 0.05 V from that of the stack with no layer, for an unknown cause. So the zero of these shifts is unsure by about that much, and those from the blank were mostly more negative than the measured ones.", "threshold_shift_of_all_cells_V": {"mean": -0.548, "standard_error": 0.073, "cells": 128, "mean_from_the_stack_with_no_layer": -0.284}, "r2SCAN": {"vacuum_step_hafnia_less_silica_eV": -0.517, "slab_gap_eV": 4.209, "highest_filled_state_shares": {"O": 0.89, "Si": 0.01, "Hf": 0.03, "Lu": 0.07, "Ba": 0.0}, "lowest_empty_state_shares": {"O": 0.56, "Si": 0.06, "Hf": 0.18, "Lu": 0.13, "Ba": 0.06}, "threshold_shift_V": -0.25, "largest_force_left_eV_per_angstrom": 0.309, "dopants": {"Ba": {"effective_coordination_number": 5.92, "oxygen_bond_angstrom": 2.812, "share_of_its_oxygens_on_Si": 0.64, "share_of_its_oxygens_on_Hf": 0.36}, "Lu": {"effective_coordination_number": 5.43, "oxygen_bond_angstrom": 2.197, "share_of_its_oxygens_on_Si": 0.46, "share_of_its_oxygens_on_Hf": 0.62}}, "Si_O_Si_bridges": 42, "oxygens_on_one_Si": 12, "O_O_bonds": 0}, "structure_from_the_learned_potentials": {"cell_angstrom": [10.5, 10.5, 29.0], "elements": "O Si Si O O Si Si O O Si O O O O O O Si Si O O O O O Si O O O O O Si O O Si Si Si O O O O O Si O Si O O Si O Si O O O O O O Si Si Si O Si O Si O O O O O Si Si Si O O O O O Hf O O O O O Hf O Hf O Hf O O O O Hf O O O O O Hf O Hf Hf O Hf O O Hf Hf O O O O Hf O O Hf O O Hf Hf O Hf Hf O Hf Hf O O O Hf O O O O Hf O Hf O O Hf Hf O O O O O O O Lu Lu O Ba Lu Lu O O O O O O Ba Lu O O Lu O", "tags": "1000100101101101111100110000111110100111001011001001100111001011001001112222122121212212112222211222212112121122122112121111112121122112221111111111111111111111111", "positions_angstrom": [[0.173, 3.446, 10.273], [0.858, 0.258, 6.417], [0.683, 7.931, 6.069], [0.767, 7.976, 7.699], [6.914, 1.513, 14.353], [5.648, 7.048, 6.323], [1.409, 3.101, 6.482], [4.312, 7.03, 12.777], [6.904, 7.275, 5.271], [4.169, 0.619, 12.462], [0.503, 1.022, 13.843], [8.52, 2.298, 7.944], [5.321, 1.226, 16.372], [4.416, 2.217, 12.23], [2.857, 6.079, 7.789], [2.602, 0.211, 12.221], [10.458, 6.765, 15.794], [5.82, 0.454, 15.005], [8.818, 7.756, 11.112], [2.008, 8.218, 9.632], [10.346, 3.455, 6.224], [1.143, 9.414, 5.535], [9.548, 3.188, 12.828], [9.39, 9.276, 11.105], [4.306, 6.373, 5.668], [8.108, 4.556, 6.723], [7.948, 8.412, 7.356], [8.141, 2.042, 5.471], [8.045, 10.236, 11.243], [7.568, 2.54, 9.253], [8.795, 5.162, 11.394], [1.202, 6.502, 14.786], [4.812, 6.306, 11.444], [8.178, 8.204, 5.735], [6.584, 10.471, 10.511], [1.36, 10.481, 7.94], [1.685, 6.778, 5.541], [2.778, 3.186, 10.457], [6.417, 9.316, 9.377], [0.044, 9.557, 12.21], [8.206, 0.493, 6.025], [6.148, 6.028, 7.472], [9.479, 3.655, 11.321], [6.993, 0.261, 7.12], [4.617, 4.675, 11.636], [1.236, 10.305, 13.121], [1.627, 2.932, 8.069], [8.802, 3.104, 6.548], [10.111, 9.56, 9.668], [5.395, 8.51, 7.053], [6.852, 3.969, 8.974], [8.3, 2.716, 10.681], [4.003, 6.693, 10.095], [9.749, 0.4, 6.539], [2.838, 5.842, 6.195], [1.582, 3.771, 9.545], [8.04, 6.412, 10.667], [6.475, 6.417, 11.202], [6.639, 9.308, 7.788], [1.596, 1.596, 5.849], [3.441, 3.53, 11.916], [2.412, 4.269, 5.909], [5.309, 10.405, 11.507], [6.543, 1.354, 9.645], [9.667, 7.594, 5.546], [8.064, 9.692, 5.03], [2.585, 6.68, 9.291], [0.899, 9.18, 8.79], [7.376, 5.182, 8.04], [8.196, 6.147, 9.066], [2.552, 3.884, 13.155], [1.625, 5.417, 9.738], [4.68, 6.491, 22.159], [4.35, 8.24, 23.97], [3.201, 9.991, 23.544], [7.158, 4.741, 23.923], [8.85, 9.717, 18.13], [9.603, 8.244, 23.967], [7.201, 9.994, 21.964], [0.885, 4.67, 20.343], [0.537, 1.241, 22.437], [5.864, 4.586, 16.672], [5.794, 4.74, 22.445], [10.26, 5.297, 16.549], [3.204, 2.99, 23.541], [1.906, 4.746, 23.92], [3.375, 4.576, 20.049], [7.207, 6.485, 21.962], [6.101, 9.919, 18.262], [7.45, 10.038, 19.814], [4.677, 2.991, 22.151], [4.676, 9.994, 22.159], [9.928, 6.494, 22.154], [1.905, 1.241, 23.91], [9.602, 4.746, 23.97], [2.241, 10.026, 19.906], [3.373, 8.265, 19.8], [8.457, 6.491, 23.547], [5.792, 1.243, 22.448], [9.6, 1.237, 23.965], [8.456, 2.992, 23.552], [3.462, 10.102, 18.074], [1.952, 2.995, 21.957], [2.112, 2.928, 19.797], [4.803, 4.49, 18.429], [7.207, 2.992, 21.966], [3.378, 1.242, 20.062], [9.928, 2.995, 22.162], [0.83, 1.223, 20.226], [10.198, 1.142, 18.041], [9.922, 9.991, 22.149], [7.161, 8.241, 23.916], [10.119, 4.873, 18.702], [1.952, 9.988, 21.956], [1.956, 6.49, 21.957], [7.595, 3.161, 19.861], [7.415, 6.675, 19.842], [4.346, 1.246, 23.969], [4.646, 8.243, 18.121], [3.204, 6.49, 23.545], [3.668, 8.2, 16.281], [4.793, 1.132, 18.579], [2.458, 6.396, 19.904], [8.647, 8.296, 20.199], [8.702, 4.853, 20.231], [0.867, 9.875, 18.42], [0.543, 4.745, 22.442], [6.512, 7.263, 17.73], [1.909, 8.243, 23.914], [8.547, 1.394, 19.538], [0.899, 8.3, 20.402], [8.455, 9.99, 23.546], [7.158, 1.245, 23.924], [10.199, 8.186, 18.8], [6.073, 8.19, 20.265], [4.348, 4.737, 23.964], [0.541, 8.245, 22.439], [5.79, 8.242, 22.445], [8.361, 3.844, 17.984], [6.023, 1.034, 20.323], [6.124, 4.895, 20.022], [8.862, 6.61, 18.3], [0.977, 6.477, 18.593], [6.088, 2.75, 18.531], [6.551, 9.564, 15.277], [1.929, 9.706, 16.475], [7.889, 5.44, 16.5], [1.105, 1.122, 16.594], [6.739, 3.861, 12.977], [7.751, 8.663, 16.635], [9.107, 1.832, 14.399], [3.514, 2.908, 18.105], [8.901, 1.456, 16.505], [3.933, 6.316, 18.316], [4.536, 0.253, 14.0], [0.573, 3.072, 18.341], [8.1, 3.806, 15.113], [1.63, 3.449, 15.452], [3.012, 7.502, 14.385], [1.859, 9.274, 14.233], [8.845, 7.112, 15.419], [7.038, 2.619, 16.569], [0.285, 8.139, 16.666]]}, "structure_after_r2SCAN": {"cell_angstrom": [10.5, 10.5, 29.0], "elements": "O Si Si O O Si Si O O Si O O O O O O Si Si O O O O O Si O O O O O Si O O Si Si Si O O O O O Si O Si O O Si O Si O O O O O O Si Si Si O Si O Si O O O O O Si Si Si O O O O O Hf O O O O O Hf O Hf O Hf O O O O Hf O O O O O Hf O Hf Hf O Hf O O Hf Hf O O O O Hf O O Hf O O Hf Hf O Hf Hf O Hf Hf O O O Hf O O O O Hf O Hf O O Hf Hf O O O O O O O Lu Lu O Ba Lu Lu O O O O O O Ba Lu O O Lu O", "tags": "1000100101101101111100110000111110100111001011001001100111001011001001112222122121212212112222211222212112121122122112121111112121122112221111111111111111111111111", "positions_angstrom": [[0.003, 3.565, 9.998], [0.858, 0.258, 6.417], [0.683, 7.931, 6.069], [0.767, 7.976, 7.699], [7.02, 1.163, 14.043], [5.648, 7.048, 6.323], [1.409, 3.101, 6.482], [4.546, 6.701, 12.609], [6.904, 7.275, 5.271], [4.177, 0.477, 12.33], [0.808, 0.825, 13.728], [8.52, 2.298, 7.944], [5.608, 0.713, 16.148], [4.354, 2.092, 12.146], [2.857, 6.079, 7.789], [2.665, -0.021, 12.005], [10.564, 6.248, 15.427], [5.959, 0.07, 14.685], [8.85, 7.696, 11.053], [1.999, 8.216, 9.638], [10.346, 3.455, 6.224], [1.143, 9.414, 5.535], [9.948, 3.026, 12.644], [9.396, 9.21, 11.055], [4.306, 6.373, 5.668], [8.108, 4.556, 6.723], [7.948, 8.412, 7.356], [8.141, 2.042, 5.471], [8.09, 10.206, 11.234], [7.574, 2.546, 9.267], [8.81, 5.113, 11.456], [1.11, 6.028, 14.241], [4.943, 6.119, 11.189], [8.178, 8.204, 5.735], [6.643, 10.442, 10.48], [1.36, 10.481, 7.94], [1.685, 6.778, 5.541], [2.546, 3.108, 10.59], [6.48, 9.276, 9.368], [0.047, 9.452, 12.156], [8.206, 0.493, 6.025], [6.148, 6.028, 7.472], [9.507, 3.63, 11.264], [6.993, 0.261, 7.12], [4.739, 4.475, 11.183], [1.382, 10.035, 12.98], [1.627, 2.932, 8.069], [8.802, 3.104, 6.548], [10.087, 9.551, 9.622], [5.395, 8.51, 7.053], [6.852, 3.969, 8.974], [8.261, 2.704, 10.725], [4.061, 6.728, 9.98], [9.749, 0.4, 6.539], [2.838, 5.842, 6.195], [1.526, 3.781, 9.53], [8.132, 6.326, 10.608], [6.551, 6.327, 10.957], [6.639, 9.308, 7.788], [1.596, 1.596, 5.849], [3.544, 3.506, 11.824], [2.412, 4.269, 5.909], [5.357, 10.321, 11.425], [6.576, 1.326, 9.624], [9.667, 7.594, 5.546], [8.064, 9.692, 5.03], [2.601, 6.691, 9.28], [0.899, 9.18, 8.79], [7.376, 5.182, 8.04], [8.335, 6.065, 9.01], [3.068, 4.137, 13.207], [1.696, 5.414, 9.775], [5.088, 5.869, 21.836], [4.758, 7.619, 23.647], [3.61, 9.369, 23.221], [7.567, 4.119, 23.6], [9.117, 9.119, 17.786], [10.012, 7.622, 23.644], [7.61, 9.372, 21.641], [1.24, 4.066, 20.004], [0.946, 0.619, 22.114], [6.104, 3.982, 16.333], [6.203, 4.118, 22.122], [10.466, 4.791, 16.222], [3.613, 2.369, 23.218], [2.315, 4.124, 23.597], [3.716, 3.971, 19.744], [7.616, 5.863, 21.639], [6.396, 9.285, 17.902], [7.766, 9.395, 19.476], [5.086, 2.369, 21.828], [5.084, 9.372, 21.836], [10.337, 5.873, 21.831], [2.314, 0.619, 23.587], [10.011, 4.124, 23.647], [2.567, 9.404, 19.563], [3.724, 7.648, 19.406], [8.866, 5.87, 23.224], [6.201, 0.621, 22.125], [10.009, 0.615, 23.642], [8.864, 2.37, 23.229], [3.758, 9.491, 17.696], [2.36, 2.373, 21.634], [2.432, 2.31, 19.468], [5.076, 3.863, 18.141], [7.616, 2.37, 21.642], [3.719, 0.611, 19.73], [10.336, 2.373, 21.838], [1.195, 0.616, 19.917], [10.467, 0.54, 17.679], [10.33, 9.369, 21.826], [7.57, 7.619, 23.592], [10.417, 4.276, 18.388], [2.36, 9.366, 21.634], [2.365, 5.869, 21.634], [7.925, 2.547, 19.541], [7.773, 6.052, 19.608], [4.755, 0.624, 23.646], [4.869, 7.595, 17.639], [3.613, 5.868, 23.222], [3.787, 7.532, 15.888], [5.118, 0.498, 18.262], [2.767, 5.795, 19.561], [9.018, 7.705, 19.9], [9.064, 4.212, 19.953], [1.133, 9.277, 18.115], [0.951, 4.123, 22.12], [6.728, 6.724, 17.158], [2.317, 7.621, 23.591], [8.88, 0.806, 19.181], [1.268, 7.666, 20.057], [8.864, 9.369, 23.223], [7.567, 0.624, 23.602], [10.492, 7.58, 18.467], [6.476, 7.582, 19.948], [4.757, 4.115, 23.641], [0.95, 7.623, 22.116], [6.199, 7.62, 22.122], [8.63, 3.276, 17.679], [6.394, 0.402, 19.991], [6.468, 4.324, 19.694], [9.111, 5.993, 18.04], [1.262, 5.876, 18.263], [6.362, 2.166, 18.261], [6.65, 9.14, 14.81], [2.173, 9.117, 16.162], [8.078, 4.979, 16.294], [1.436, 0.551, 16.331], [6.569, 3.763, 13.132], [7.878, 8.281, 16.234], [9.256, 1.526, 13.994], [3.78, 2.31, 17.786], [9.196, 0.891, 16.092], [4.196, 5.68, 17.94], [4.535, 0.086, 13.861], [0.836, 2.476, 18.019], [8.338, 3.337, 14.843], [1.858, 2.909, 15.282], [3.003, 6.866, 14.006], [1.994, 8.848, 13.924], [8.957, 6.632, 15.146], [7.341, 2.082, 16.3], [0.527, 7.553, 16.332]]}, "run_times": ["melt and quench of 2 cells with the learned potential PET-MAD, 64 runs (163 atoms): 1,997 to 6,034 s each on 4 vCPUs (AMD EPYC, Intel Xeon).", "r²SCAN relaxation, 128 runs (163 atoms): 150 to 2,032 s each on 16 vCPUs (AMD EPYC, Intel Xeon).", "HSE06 single point, 4 runs (163 atoms): 460 to 1,134 s each on 16 vCPUs (AMD EPYC, Intel Xeon)."]}